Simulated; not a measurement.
{"formula": "Mg4PdAg2In", "space_group": "R-3m", "property": "orbital make-up of the electronic states", "method": {"name": "r²SCAN, with Löwdin's projections of the states", "program": "our DFT code", "known_error": "In our tests on 61 crystals, our DFT code and VASP agreed within 0.05 eV on a centre and 1 point on a share nine times in ten, but another choice of orbitals often changes a share by 10 to 60% of itself, and typically moves a centre by 0.1 eV, or by 0.3 for an early metal's d and 0.7 for a metal's p."}, "notes": ["Our DFT code projects the states on free atoms' orbitals, made orthogonal by Löwdin's method, and our own script averages over energy, so counts and shares are approximate.", "A shell's centre is the mean energy of the middle 80% of its filled states, over all its element's atoms, and its marks are the means around their 10% and 90% points. Its count includes its share of the bonds, so a formally empty shell has one too.", "Energies are from the Fermi level, and states are counted down to −12 eV, or −17 for In 5s and In 5p. A shell may have gaps between its marks, so its centre is a mean and needn't be a level. Weight in a distant band can pull a mark far out, and the centre too.", "Densities of states are of both spins, and are converged to about 5%, except beside narrow peaks and in dips. Those at the Fermi level are averaged over about 0.1 eV, so beside a steep edge they take in its tail.", "These states are calculated without spin–orbit coupling, which would split In 5p."], "caution": "Some of these results are doubtful; see the notes after them.", "values": {"filled_shells": {"Pd 4d": {"electrons_per_atom": 9.7, "centre_eV": -3.09, "lower_mark_eV": -4.1, "upper_mark_eV": -2.3}, "Ag 4d": {"electrons_per_atom": 9.9, "centre_eV": -5.47, "lower_mark_eV": -5.8, "upper_mark_eV": -4.7}, "In 5s": {"electrons_per_atom": 1.6, "centre_eV": -5.88, "lower_mark_eV": -8.2, "upper_mark_eV": -1.9}, "In 5p": {"electrons_per_atom": 3.5, "centre_eV": -2.76, "lower_mark_eV": -5.9, "upper_mark_eV": -0.6}}, "states_at_the_fermi_level_per_eV_per_atom": 0.28, "mean_states_per_eV_per_atom_in_ranges_from_the_fermi_level": {"−1.5 to 0 eV": 0.3, "−0.3 to 0 eV": 0.29, "0 to 0.3 eV": 0.29, "0 to 1.5 eV": 0.27}, "shares_at_the_fermi_level_percent": {"In 5p": 24, "Pd 4d": 5, "In 5s": 3, "Ag 4d": 3, "the rest": 65}, "states_at_the_fermi_level_per_eV_per_atom_of_its_element": {"Pd 4d": 0.12, "Ag 4d": 0.032, "In 5s": 0.068, "In 5p": 0.52}}, "structure": {"cell": {"a": 4.681, "c": 23.27}, "sites": [["Mg", "6c", 0, 0, 0.1165], ["Mg", "6c", 0, 0, 0.3688], ["Pd", "3a", 0, 0, 0], ["Ag", "6c", 0, 0, 0.2496], ["In", "3b", 0, 0, 0.5]], "relaxed_in": "r²SCAN", "starting_structure": "a calculated one from the Alexandria database"}, "ground_state": {"method": "r²SCAN", "program": "our DFT code", "energy_above_hull_meV_per_atom": 22, "magnetic_order": "none"}, "notes_on_the_results": {"notes": ["Within 1.5 eV of the Fermi level the density of states, per eV and atom and averaged over about 0.1 eV, is highest (0.37) at the lower end of that range. Within 1.5 eV of the Fermi level it is lowest (0.24) at +0.55 eV.", "The rest of the states lies in shells that aren't named, such as most elements' outer s, or in no orbital, as between the atoms. At the Fermi level it is so large that the named shells are a poor description. Most metals' empty p shells aren't projected on, so their neighbours' counts and shares take in part of that weight."]}, "run_times": {"this_property": ["Our DFT code, r²SCAN single point with density of states (8 atoms, 9×9×9 k-mesh, 17×17×17 k-mesh for the density of states): 22 s on 16 vCPUs (AMD EPYC)."]}}